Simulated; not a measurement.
{"formula": "Ba3PtIn3Sn2", "space_group": "P-62m", "property": "orbital make-up of the electronic states", "method": {"name": "r²SCAN, with Löwdin's projections of the states", "program": "our DFT code", "known_error": "In our tests on 61 crystals, our DFT code and VASP agreed within 0.05 eV on a centre and 1 point on a share nine times in ten, but another choice of orbitals often changes a share by 10 to 60% of itself, and typically moves a centre by 0.1 eV, or by 0.3 for an early metal's d and 0.7 for a metal's p."}, "notes": ["Our DFT code projects the states on free atoms' orbitals, made orthogonal by Löwdin's method, and our own script averages over energy, so counts and shares are approximate.", "A shell's centre is the mean energy of the middle 80% of its filled states, over all its element's atoms, and its marks are the means around their 10% and 90% points. Its count includes its share of the bonds, so a formally empty shell has one too.", "Energies are from the Fermi level, and states are counted down to −12 eV, or −17 for Ba 5p, In 5s, In 5p, Sn 5s and Sn 5p. A shell may have gaps between its marks, so its centre is a mean and needn't be a level. Weight in a distant band can pull a mark far out, and the centre too.", "Densities of states are of both spins, and are converged to about 5%, except beside narrow peaks and in dips. Those at the Fermi level are averaged over about 0.1 eV, so beside a steep edge they take in its tail.", "The rest of the states lies in shells that aren't named, such as most elements' outer s, or in no orbital, as between the atoms. Most metals' empty p shells aren't projected on, so their neighbours' counts and shares take in part of that weight.", "The empty d shell of Ba is projected on for the shares, and not for the counts.", "The d shell of Ba is wide enough to take in part of the neighbours' states, so its weight at the Fermi level can be too high.", "These states are calculated without spin–orbit coupling, which would split Ba 5p, In 5p, Pt 5d and Sn 5p."], "values": {"filled_shells": {"Ba 5p": {"electrons_per_atom": 6.0, "centre_eV": -13.5, "lower_mark_eV": -13.7, "upper_mark_eV": -12.9}, "Pt 5d": {"electrons_per_atom": 9.2, "centre_eV": -2.68, "lower_mark_eV": -3.5, "upper_mark_eV": -2.0}, "In 5s": {"electrons_per_atom": 1.3, "centre_eV": -5.24, "lower_mark_eV": -7.7, "upper_mark_eV": -1.7}, "In 5p": {"electrons_per_atom": 2.2, "centre_eV": -2.63, "lower_mark_eV": -7.7, "upper_mark_eV": -0.4}, "Sn 5s": {"electrons_per_atom": 1.6, "centre_eV": -6.77, "lower_mark_eV": -8.0, "upper_mark_eV": -3.7}, "Sn 5p": {"electrons_per_atom": 3.4, "centre_eV": -1.45, "lower_mark_eV": -5.4, "upper_mark_eV": -0.4}}, "states_at_the_fermi_level_per_eV_per_atom": 0.56, "mean_states_per_eV_per_atom_in_ranges_from_the_fermi_level": {"−1.5 to 0 eV": 0.64, "−0.3 to 0 eV": 0.54, "0 to 0.3 eV": 0.44, "0 to 1.5 eV": 0.42}, "shares_at_the_fermi_level_percent": {"In 5p": 32, "Ba 5d": 26, "Sn 5p": 21, "In 5s": 7, "Pt 5d": 6, "Sn 5s": 1, "the rest": 6}, "states_at_the_fermi_level_per_eV_per_atom_of_its_element": {"Ba 5d": 0.44, "Pt 5d": 0.32, "In 5s": 0.12, "In 5p": 0.54, "Sn 5s": 0.031, "Sn 5p": 0.52}}, "structure": {"cell": {"a": 8.016, "c": 5.014}, "sites": [["Ba", "3f", 0.401, 0, 0], ["Pt", "1a", 0, 0, 0], ["In", "3g", 0.775, 0, 0.5], ["Sn", "2d", "1/3", "2/3", 0.5]], "relaxed_in": "r²SCAN", "starting_structure": "a calculated one from the Alexandria database"}, "ground_state": {"method": "r²SCAN", "program": "our DFT code", "energy_above_hull_meV_per_atom": 114, "magnetic_order": "none"}, "notes_on_the_results": {"notes": ["Within 1.5 eV of the Fermi level the density of states, per eV and atom and averaged over about 0.1 eV, is highest (0.96) at −0.65 eV. It stays above half of that from −1.83 to −0.33 eV, which reaches beyond those 1.5 eV. Within 1.5 eV of the Fermi level it is lowest (0.22) at +0.45 eV."]}, "run_times": {"this_property": ["Our DFT code, r²SCAN single point with density of states, 2 runs (9 atoms, 175 k-points, 1,300-point k-mesh for the density of states): 21 to 24 s each on 16 vCPUs (AMD EPYC).", "Of these, the runs added for the analysis of the shells (methods run: r²SCAN) used 5.6 vCPU-minutes.", "Of these, the runs added for the analysis of the Fermi level (methods run: r²SCAN) used 6.4 vCPU-minutes.", "A calculation may also rest on runs that weren't added for it."]}}